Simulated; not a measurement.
{"formula": "IrBiSb", "space_group": "P2_1/c", "property": "Bader charges", "method": {"name": "r²SCAN, with Bader's analysis of the density", "program": "our DFT code", "known_error": "In our tests on over 100 crystals, our DFT code's and VASP's mean charges of an element differed by 0.01 e in the median, and by about 0.3 e at most, in perchlorates, where our DFT code's match a calculation with all the electrons."}, "notes": ["A Bader charge is not an oxidation state: in a salt it's usually smaller, and in an alloy it also counts how the atoms share the space.", "Our own script averages the atoms' charges, and gives any maximum of the density on a bond between two like atoms of a non-metal or metalloid to those atoms.", "The values leave out spin–orbit coupling.", "The remaining notes are on the crystal's structure and ground state.", "Without spin–orbit coupling, the gap in r²SCAN of a compound of Pb, Bi or Po can be far wider than the real one, as it is in PbTe and Bi₂Te₃."], "structure": {"cell": {"a": 6.804, "b": 6.716, "c": 6.877, "beta": 114.97}, "sites": [["Ir", "4e", 0.2182, 0.0074, 0.2076], ["Bi", "4e", 0.351, 0.6362, 0.1263], ["Sb", "4e", 0.1524, 0.1391, 0.8278]], "relaxed_in": "r²SCAN", "starting_structure": "a calculated one, made by putting other elements into a structure from the Materials Project or the Crystallography Open Database and relaxing it with the learned potential PET-OMat"}, "values": {"mean_charges_e": {"Ir": -0.81, "Bi": 0.4, "Sb": 0.4}, "mean_basin_volumes_Å3": {"Ir": 22.1, "Bi": 25.6, "Sb": 23.5}}, "ground_state": {"method": "r²SCAN", "program": "our DFT code", "energy_above_hull_meV_per_atom": 0, "magnetic_order": "none"}, "run_times": {"this_property": ["Our DFT code, r²SCAN single point with Bader charges (12 atoms, 300 k-points): 19 s on 16 vCPUs (AMD EPYC)."]}}